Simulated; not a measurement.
{"formula": "Sc5NbRu6", "space_group": "Immm", "property": "electric field gradients and quadrupole couplings", "method": {"name": "r²SCAN", "program": "dft", "known_error": "In our tests on 74 crystals, 83 quadrupole couplings of various elements lay typically 10% from the measured ones, and within 25% four times in five, though small ones can be far off."}, "notes": ["The gradients are for atoms at rest. Vzz is the tensor's principal value of largest size. A coupling is the size of eQVzz/h, for the isotope's tabulated quadrupole moment Q (Stone, IAEA, INDC(NDS)-0833, 2021). A site's number counts its element's sites in the structure's order."], "caution": "Some of these results are doubtful; see the notes after them.", "values": {"sites": {"Sc1": {"Vzz_1e21_V_per_m2": 0.73, "asymmetry": 0.61, "isotope": "45Sc", "quadrupole_coupling_size_MHz": 3.89, "highest_NQR_line_MHz": 0.801}, "Sc2": {"Vzz_1e21_V_per_m2": -0.41, "asymmetry": 0.62, "isotope": "45Sc", "quadrupole_coupling_size_MHz": 2.21, "highest_NQR_line_MHz": 0.454}, "Sc3": {"Vzz_1e21_V_per_m2": null}, "Nb": {"Vzz_1e21_V_per_m2": 0.65, "asymmetry": 0.81, "Vzz_axis": "along c", "isotope": "93Nb", "quadrupole_coupling_size_MHz": 5.01, "highest_NQR_line_MHz": 0.788}, "Ru1": {"Vzz_1e21_V_per_m2": 0.35, "asymmetry": 0.08, "isotope": "101Ru", "quadrupole_coupling_size_MHz": 3.9, "highest_NQR_line_MHz": 1.17}, "Ru2": {"Vzz_1e21_V_per_m2": 0.87, "asymmetry": 0.1, "isotope": "101Ru", "quadrupole_coupling_size_MHz": 9.65, "highest_NQR_line_MHz": 2.89}}}, "structure": {"cell": {"a": 4.507, "b": 6.381, "c": 13.482}, "sites": [["Sc", "2a", 0, 0, 0], ["Sc", "4i", 0, 0, 0.3313], ["Sc", "4j", 0.5, 0, 0.166], ["Nb", "2d", 0.5, 0, 0.5], ["Ru", "4h", 0, 0.2398, 0.5], ["Ru", "8l", 0, 0.2555, 0.1623]], "relaxed_in": "r²SCAN", "starting_structure": "a calculated one from the Alexandria database"}, "ground_state": {"method": "r²SCAN", "program": "dft", "energy_above_hull_meV_per_atom": 0, "magnetic_order": "none"}, "notes_on_the_results": {"notes": ["In 10²¹ V/m², Vzz comes out as +0.05 (asymmetry 0.12) at Sc3. That isn't given as a value, since it changes much with the k-points.", "At Nb, a coarser mesh of k-points changes the gradient by 13%.", "By Löwdin's projections, Nb's d orbitals hold 4.12 electrons, and dxy + dx²−y² − (dxz + dyz)/2 − dz² is −0.03, with z along the axis of Vzz. These counts move charge from anions to cations, so they compare only between sites with like neighbours, and to about 0.03 electron. A positive imbalance makes Vzz more positive, but uneven p orbitals, which aren't counted, often outweigh it.", "At Sc1, Sc2, Ru1 and Ru2, a coarser mesh of k-points may change the gradient by up to a quarter, or by 0.04 × 10²¹ V/m² where it is small.", "Where the asymmetry is near 1, Vzz's sign and axis say little."]}, "run_times": {"this_property": ["r²SCAN single point with electric field gradients, 2 runs (12 atoms): 9 s (480 k-points) and 14 s (960 k-points) on 16 vCPUs (AMD EPYC).", "r²SCAN single point (12 atoms, 480 k-points): 28 s on 16 vCPUs (AMD EPYC).", "Together these used 14 vCPU-minutes."]}}